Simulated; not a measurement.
{"material": "amorphous La₀.₈Ti₀.₂O₁.₆ on InGaAs₂", "family": "amorphous insulators on silicon, germanium and other cubic channels", "design": {"channel": "InGaAs2", "host": "La", "guest": "Ti", "share": 0.2, "nitrogen": 0}, "what": "one periodic stack of amorphous La₀.₈Ti₀.₂O₁.₆ and InGaAs₂(001), with two interfaces", "formula": "Ga24In24La40Ti10As40O92", "method": "A stack is periodic, with two abrupt interfaces on InGaAs₂(001), and has no native oxide, interlayer, hydrogen or fixed charge. Both of the channel's faces end in Ga and In. The insulator has just enough extra anions to take the electrons of the faces' cut bonds. The channel is an unstrained, ordered cell of eight atoms, and not a random alloy. The insulator was melted and quenched between the faces by the learned potential PET-MAD, with every mass set to 25 u, under restraints that keep the channel whole, its back bonds free of anions, the anions apart and the film unpolarised. Then r²SCAN relaxed it for up to about eight steps at one k-point, with the channel's inner planes held, and lined up the two sides by the potentials at their atoms. The insulator's edges are medians over 6 cells of the glass alone, which PET-MAD quenched and r²SCAN relaxed. They are from PBE0 with 1/ε∞ of exact exchange, in one snapshot of PET-MAD's zero-point and 300 K vibrations. The channel's edges are HSE06's at r²SCAN's lattice, with the valence edge raised as spin–orbit coupling raises r²SCAN's. The code is our DFT code, but for the channel's lattice and spin–orbit shift and the glass's ε∞, which are VASP's.", "check_against_measurements": {"summary": "This method failed its check, against internal photoemission from one group on 12 channels and photoemission from seven groups on silicon. Between channels, a change in the insulator's conduction edge over the channel's valence edge was 0.68 eV off (root mean square), where 0.5 was allowed and predicting no change gives 0.70. A change of insulator was 0.69 eV off for electrons, against 0.64, and 0.87 for holes, against 0.92. Without silica, both were about twice as far off as predicting no change. Against internal photoemission, the conduction edges of insulators other than silica lay 0.5 eV too low on silicon, on average, and 0.5 eV too high on germanium. Barriers for holes were 0.7 eV too high on average, and Al₂O₃'s and HfO₂'s on silicon 0.9 to 2.3 eV too high. Nine of the alloy channels weren't compared, SiGe among them. The channel's gap, which the barrier for electrons subtracts, is unchecked, as are the density, the permittivity and the bonds.", "properties": {}}, "caveats": ["The potential feels no long-range field, and it sets where the ions near the interface end up, and so the interface's dipole. Melting eight pairs again in r²SCAN moved their mean barriers by up to 0.7 eV, and the standard errors leave that out.", "A stack has a gap if r²SCAN gives it over 0.3 eV at its one k-point. The others are averaged in, and the mean is unsound if they are the majority.", "By our own rule, a cell is partly crystallised if its cations' strongest Bragg peak is over half a perfect crystal's. Glassy ones have 0.15 to 0.4 of it, and some lie between.", "The hybrid's gaps of these glasses can miss those of real films by about 2 eV either way. Silica's is 9.9 eV against a measured 8.9 (Afanas'ev and Stesmans, 2000)."], "this_stack": {"electron_barrier_ev": 3.011, "hole_barrier_ev": 1.923, "r2scan_gap_at_one_k_point_ev": 1.543}, "mean_of_all_stacks": {"electron_barrier_ev": 2.928, "hole_barrier_ev": 2.005, "percent_with_a_gap": 100.0}, "partly_crystallised": false, "strongest_bragg_peak_of_the_cations": 0.227, "mean_atom_of_the_channel_faces": {"bonds_to_insulator_anions": 2.062, "bonds_to_insulator_cations": 0.062, "bonds_along_the_face": 0.0, "share_with_under_four_bonds": 0.062}, "largest_force_left_ev_angstrom": 0.238, "quench_ps": 14.1, "structure_from_learned_potential": {"lattice_angstrom": [[11.782, 0.0, 0.0], [0.0, 11.782, 0.0], [0.0, 0.0, 33.91]], "sites_fractional": [["Ga", 0.9703, 0.997, 0.4323], ["In", 0.2726, 0.2546, 0.4332], ["Ga", 0.0356, 0.4743, 0.4358], ["In", 0.2158, 0.7207, 0.4339], ["Ga", 0.5027, 0.0116, 0.4351], ["In", 0.7169, 0.2337, 0.4374], ["Ga", 0.4664, 0.4829, 0.4371], ["In", 0.7645, 0.7606, 0.426], ["As", 0.1258, 0.3576, 0.388], ["As", 0.3891, 0.1215, 0.3889], ["As", 0.1074, 0.8764, 0.3941], ["As", 0.3755, 0.6227, 0.3915], ["As", 0.605, 0.3778, 0.3943], ["As", 0.8744, 0.1376, 0.3918], ["As", 0.6017, 0.8671, 0.3914], ["As", 0.8966, 0.6113, 0.3934], ["Ga", 0.9958, 0.2464, 0.3462], ["In", 0.247, 0.996, 0.348], ["Ga", 0.9971, 0.7467, 0.3479], ["In", 0.2489, 0.4981, 0.3461], ["Ga", 0.5008, 0.2505, 0.3467], ["In", 0.7448, 0.9974, 0.349], ["Ga", 0.4947, 0.7446, 0.3467], ["In", 0.7492, 0.4991, 0.3492], ["As", 0.1151, 0.125, 0.304], ["As", 0.385, 0.375, 0.304], ["As", 0.1151, 0.625, 0.304], ["As", 0.385, 0.875, 0.304], ["As", 0.6151, 0.125, 0.304], ["As", 0.885, 0.375, 0.304], ["As", 0.6151, 0.625, 0.304], ["As", 0.885, 0.875, 0.304], ["Ga", 0.0, 0.0, 0.2606], ["In", 0.25, 0.25, 0.2606], ["Ga", 0.0, 0.5, 0.2606], ["In", 0.25, 0.75, 0.2606], ["Ga", 0.5, 0.0, 0.2606], ["In", 0.75, 0.25, 0.2606], ["Ga", 0.5, 0.5, 0.2606], ["In", 0.75, 0.75, 0.2606], ["As", 0.1151, 0.375, 0.2171], ["As", 0.385, 0.125, 0.2171], ["As", 0.1151, 0.875, 0.2171], ["As", 0.385, 0.625, 0.2171], ["As", 0.6151, 0.375, 0.2171], ["As", 0.885, 0.125, 0.2171], ["As", 0.6151, 0.875, 0.2171], ["As", 0.885, 0.625, 0.2171], ["Ga", 0.0, 0.25, 0.1737], ["In", 0.25, 0.0, 0.1737], ["Ga", 0.0, 0.75, 0.1737], ["In", 0.25, 0.5, 0.1737], ["Ga", 0.5, 0.25, 0.1737], ["In", 0.75, 0.0, 0.1737], ["Ga", 0.5, 0.75, 0.1737], ["In", 0.75, 0.5, 0.1737], ["As", 0.1151, 0.125, 0.1303], ["As", 0.385, 0.375, 0.1303], ["As", 0.1151, 0.625, 0.1303], ["As", 0.385, 0.875, 0.1303], ["As", 0.6151, 0.125, 0.1303], ["As", 0.885, 0.375, 0.1303], ["As", 0.6151, 0.625, 0.1303], ["As", 0.885, 0.875, 0.1303], ["Ga", 0.9989, 0.0072, 0.0851], ["In", 0.2525, 0.2447, 0.0838], ["Ga", 0.0096, 0.4964, 0.0881], ["In", 0.2409, 0.7579, 0.0861], ["Ga", 0.4984, 0.0025, 0.0871], ["In", 0.7485, 0.2507, 0.0868], ["Ga", 0.5044, 0.4979, 0.0902], ["In", 0.742, 0.7601, 0.0886], ["As", 0.1251, 0.3828, 0.0385], ["As", 0.3942, 0.1203, 0.0391], ["As", 0.1221, 0.8948, 0.0384], ["As", 0.3887, 0.6212, 0.0478], ["As", 0.6181, 0.3841, 0.0445], ["As", 0.8788, 0.1326, 0.0396], ["As", 0.6262, 0.8978, 0.0418], ["As", 0.8955, 0.6395, 0.0529], ["Ga", 0.9613, 0.2941, 0.0024], ["In", 0.2593, 0.0138, 0.9881], ["Ga", 0.972, 0.7845, 0.0077], ["In", 0.3192, 0.4603, 0.0009], ["Ga", 0.5228, 0.2468, 0.999], ["In", 0.754, 0.0227, 0.9846], ["Ga", 0.4983, 0.7626, 0.0143], ["In", 0.7661, 0.5163, 0.0113], ["O", 0.2127, 0.6478, 0.5656], ["La", 0.3099, 0.626, 0.8153], ["La", 0.136, 0.894, 0.8012], ["La", 0.3154, 0.8012, 0.6082], ["O", 0.4058, 0.457, 0.5578], ["O", 0.2645, 0.9296, 0.9353], ["O", 0.4125, 0.6022, 0.876], ["O", 0.7663, 0.5567, 0.6452], ["La", 0.0355, 0.1217, 0.7224], ["La", 0.5344, 0.9384, 0.8], ["O", 0.0072, 0.0391, 0.4837], ["O", 0.2295, 0.1586, 0.4812], ["O", 0.6257, 0.09, 0.4529], ["O", 0.9609, 0.4307, 0.721], ["O", 0.1728, 0.7253, 0.7017], ["La", 0.7683, 0.4562, 0.9085], ["O", 0.1326, 0.6953, 0.7969], ["O", 0.5413, 0.3408, 0.8751], ["O", 0.1995, 0.1696, 0.9693], ["O", 0.8909, 0.3233, 0.6545], ["O", 0.0488, 0.4727, 0.6308], ["O", 0.6373, 0.1717, 0.9714], ["O", 0.0149, 0.9269, 0.7383], ["O", 0.7338, 0.1605, 0.6963], ["Ti", 0.0715, 0.7147, 0.5615], ["O", 0.4719, 0.7365, 0.8026], ["La", 0.6177, 0.1699, 0.8989], ["O", 0.7165, 0.5342, 0.724], ["O", 0.4601, 0.7811, 0.5622], ["La", 0.0707, 0.5268, 0.9437], ["O", 0.8031, 0.2696, 0.8901], ["O", 0.7034, 0.011, 0.7585], ["La", 0.7986, 0.9204, 0.8659], ["O", 0.4581, 0.0988, 0.6813], ["La", 0.2912, 0.7342, 0.913], ["O", 0.4423, 0.9628, 0.4822], ["La", 0.8421, 0.8311, 0.7647], ["O", 0.8307, 0.736, 0.8938], ["O", 0.1588, 0.3711, 0.9097], ["O", 0.4272, 0.1241, 0.8177], ["O", 0.9885, 0.055, 0.6575], ["O", 0.1854, 0.4053, 0.5433], ["O", 0.3225, 0.9664, 0.7749], ["O", 0.7429, 0.7153, 0.4849], ["O", 0.2784, 0.1988, 0.8912], ["O", 0.3525, 0.2756, 0.7635], ["La", 0.6297, 0.9697, 0.69], ["La", 0.1384, 0.1225, 0.6163], ["O", 0.6538, 0.0386, 0.852], ["O", 0.4918, 0.8354, 0.8818], ["O", 0.3304, 0.6283, 0.645], ["La", 0.5965, 0.6594, 0.8482], ["O", 0.6989, 0.758, 0.7037], ["O", 0.8265, 0.0596, 0.9253], ["O", 0.0585, 0.8217, 0.5231], ["O", 0.891, 0.1845, 0.7642], ["La", 0.9745, 0.637, 0.848], ["Ti", 0.3047, 0.1252, 0.7798], ["La", 0.5153, 0.7769, 0.499], ["O", 0.9246, 0.6979, 0.701], ["O", 0.1167, 0.2576, 0.6761], ["O", 0.2948, 0.2614, 0.6138], ["O", 0.4303, 0.3484, 0.9706], ["La", 0.3222, 0.2859, 0.6969], ["La", 0.2446, 0.4667, 0.6056], ["O", 0.8233, 0.0666, 0.5438], ["Ti", 0.8129, 0.7451, 0.9464], ["La", 0.6879, 0.3637, 0.68], ["La", 0.3428, 0.9512, 0.7011], ["La", 0.0245, 0.8566, 0.668], ["La", 0.8189, 0.1219, 0.6181], ["O", 0.1991, 0.4748, 0.6943], ["O", 0.1734, 0.1324, 0.8063], ["O", 0.9766, 0.2171, 0.5797], ["La", 0.5435, 0.6679, 0.743], ["O", 0.9506, 0.6169, 0.5568], ["O", 0.5128, 0.8732, 0.7345], ["O", 0.7601, 0.5308, 0.8472], ["O", 0.5731, 0.5237, 0.795], ["O", 0.3021, 0.422, 0.8332], ["O", 0.5063, 0.5569, 0.4835], ["La", 0.8639, 0.8921, 0.5148], ["O", 0.0736, 0.7936, 0.606], ["O", 0.6142, 0.0543, 0.5972], ["O", 0.46, 0.7888, 0.9636], ["O", 0.9928, 0.2406, 0.9517], ["O", 0.1362, 0.6355, 0.8887], ["O", 0.9663, 0.7006, 0.9605], ["La", 0.7971, 0.4593, 0.7853], ["La", 0.4946, 0.3376, 0.8057], ["La", 0.3666, 0.4175, 0.9015], ["O", 0.4899, 0.0294, 0.9241], ["O", 0.8822, 0.6426, 0.7803], ["O", 0.2327, 0.0549, 0.5577], ["La", 0.9343, 0.2127, 0.5143], ["O", 0.2399, 0.1163, 0.7253], ["O", 0.6608, 0.8883, 0.5325], ["La", 0.3002, 0.2503, 0.5371], ["O", 0.771, 0.9293, 0.6415], ["O", 0.6911, 0.8701, 0.9342], ["O", 0.6702, 0.2889, 0.7672], ["O", 0.6973, 0.8147, 0.8155], ["La", 0.2126, 0.9661, 0.5002], ["O", 0.3017, 0.7559, 0.4861], ["O", 0.0183, 0.4605, 0.8086], ["O", 0.9422, 0.4972, 0.8973], ["O", 0.3583, 0.6057, 0.7395], ["O", 0.7315, 0.6173, 0.9591], ["O", 0.2547, 0.8468, 0.853], ["O", 0.9499, 0.4028, 0.4733], ["O", 0.736, 0.2575, 0.4979], ["Ti", 0.7852, 0.6367, 0.6907], ["Ti", 0.0222, 0.3822, 0.6741], ["La", 0.3343, 0.0159, 0.8772], ["O", 0.2104, 0.9483, 0.6491], ["La", 0.6224, 0.8569, 0.5993], ["O", 0.8776, 0.413, 0.9799], ["La", 0.5749, 0.4086, 0.5302], ["O", 0.8574, 0.8981, 0.4473], ["O", 0.3637, 0.3834, 0.4637], ["O", 0.7536, 0.4765, 0.544], ["La", 0.6244, 0.087, 0.5242], ["Ti", 0.9116, 0.182, 0.9114], ["O", 0.2758, 0.5504, 0.9507], ["O", 0.1274, 0.5812, 0.4599], ["Ti", 0.748, 0.161, 0.7504], ["O", 0.497, 0.2283, 0.5461], ["La", 0.2885, 0.5498, 0.5086], ["La", 0.0489, 0.5903, 0.7452], ["Ti", 0.5371, 0.8845, 0.9282], ["La", 0.1301, 0.3257, 0.8349], ["Ti", 0.2719, 0.6113, 0.6941], ["La", 0.8716, 0.4494, 0.5988], ["O", 0.0422, 0.1631, 0.8829], ["O", 0.9461, 0.8639, 0.8233], ["O", 0.688, 0.2913, 0.6155], ["O", 0.4718, 0.8675, 0.6453], ["La", 0.5016, 0.2033, 0.6198], ["O", 0.8475, 0.8624, 0.9866], ["La", 0.858, 0.5641, 0.4991], ["Ti", 0.1541, 0.2198, 0.9225], ["O", 0.4975, 0.3467, 0.6721]]}, "structure_after_r2scan": {"lattice_angstrom": [[11.782, 0.0, 0.0], [0.0, 11.782, 0.0], [0.0, 0.0, 33.91]], "sites_fractional": [["Ga", 0.9688, 0.9956, 0.4311], ["In", 0.2692, 0.2507, 0.4323], ["Ga", 0.0263, 0.4825, 0.4334], ["In", 0.22, 0.7208, 0.4324], ["Ga", 0.5138, 0.016, 0.4348], ["In", 0.7255, 0.2455, 0.4404], ["Ga", 0.4644, 0.4803, 0.437], ["In", 0.7649, 0.7583, 0.4237], ["As", 0.1229, 0.3583, 0.3881], ["As", 0.3938, 0.123, 0.3887], ["As", 0.1087, 0.8764, 0.393], ["As", 0.3799, 0.6235, 0.3907], ["As", 0.6062, 0.3785, 0.3944], ["As", 0.875, 0.1415, 0.3921], ["As", 0.6045, 0.8697, 0.3899], ["As", 0.8982, 0.6138, 0.3905], ["Ga", 0.9969, 0.2473, 0.3464], ["In", 0.2495, 0.9981, 0.3486], ["Ga", 0.9993, 0.7488, 0.3471], ["In", 0.2488, 0.4975, 0.3471], ["Ga", 0.5027, 0.2518, 0.3469], ["In", 0.7476, 0.0005, 0.3495], ["Ga", 0.4958, 0.746, 0.3465], ["In", 0.7486, 0.4988, 0.3492], ["As", 0.1151, 0.125, 0.304], ["As", 0.385, 0.375, 0.304], ["As", 0.1151, 0.625, 0.304], ["As", 0.385, 0.875, 0.304], ["As", 0.6151, 0.125, 0.304], ["As", 0.885, 0.375, 0.304], ["As", 0.6151, 0.625, 0.304], ["As", 0.885, 0.875, 0.304], ["Ga", 0.0, 0.0, 0.2606], ["In", 0.25, 0.25, 0.2606], ["Ga", 0.0, 0.5, 0.2606], ["In", 0.25, 0.75, 0.2606], ["Ga", 0.5, 0.0, 0.2606], ["In", 0.75, 0.25, 0.2606], ["Ga", 0.5, 0.5, 0.2606], ["In", 0.75, 0.75, 0.2606], ["As", 0.1151, 0.375, 0.2171], ["As", 0.385, 0.125, 0.2171], ["As", 0.1151, 0.875, 0.2171], ["As", 0.385, 0.625, 0.2171], ["As", 0.6151, 0.375, 0.2171], ["As", 0.885, 0.125, 0.2171], ["As", 0.6151, 0.875, 0.2171], ["As", 0.885, 0.625, 0.2171], ["Ga", 0.0, 0.25, 0.1737], ["In", 0.25, 0.0, 0.1737], ["Ga", 0.0, 0.75, 0.1737], ["In", 0.25, 0.5, 0.1737], ["Ga", 0.5, 0.25, 0.1737], ["In", 0.75, 0.0, 0.1737], ["Ga", 0.5, 0.75, 0.1737], ["In", 0.75, 0.5, 0.1737], ["As", 0.1151, 0.125, 0.1303], ["As", 0.385, 0.375, 0.1303], ["As", 0.1151, 0.625, 0.1303], ["As", 0.385, 0.875, 0.1303], ["As", 0.6151, 0.125, 0.1303], ["As", 0.885, 0.375, 0.1303], ["As", 0.6151, 0.625, 0.1303], ["As", 0.885, 0.875, 0.1303], ["Ga", 0.9967, 0.0076, 0.0847], ["In", 0.2503, 0.2458, 0.0838], ["Ga", 0.0093, 0.4961, 0.0878], ["In", 0.2413, 0.7564, 0.0859], ["Ga", 0.4976, 0.002, 0.0867], ["In", 0.7487, 0.2492, 0.0864], ["Ga", 0.5042, 0.4974, 0.0898], ["In", 0.7419, 0.7594, 0.0883], ["As", 0.1226, 0.3815, 0.0384], ["As", 0.3881, 0.1178, 0.0398], ["As", 0.1172, 0.89, 0.0387], ["As", 0.3835, 0.6148, 0.0478], ["As", 0.6149, 0.3801, 0.0443], ["As", 0.8745, 0.1274, 0.0391], ["As", 0.6221, 0.894, 0.0417], ["As", 0.8931, 0.6355, 0.053], ["Ga", 0.9599, 0.2895, 0.0025], ["In", 0.2598, 0.0001, 0.9891], ["Ga", 0.9642, 0.7826, 0.0075], ["In", 0.3113, 0.4596, 0.9983], ["Ga", 0.5152, 0.2432, 0.9992], ["In", 0.7452, 0.0171, 0.9837], ["Ga", 0.4958, 0.7545, 0.0147], ["In", 0.7674, 0.5076, 0.0113], ["O", 0.1879, 0.6287, 0.5629], ["La", 0.3109, 0.5925, 0.8092], ["La", 0.1266, 0.883, 0.8021], ["La", 0.304, 0.7763, 0.6051], ["O", 0.3765, 0.4414, 0.5563], ["O", 0.2695, 0.9105, 0.9385], ["O", 0.4013, 0.589, 0.8735], ["O", 0.7518, 0.5413, 0.6531], ["La", 0.0234, 0.1085, 0.7242], ["La", 0.5124, 0.9225, 0.8], ["O", 0.0069, 0.0326, 0.4825], ["O", 0.231, 0.1445, 0.4779], ["O", 0.6298, 0.1034, 0.4538], ["O", 0.9134, 0.4595, 0.7138], ["O", 0.1732, 0.7229, 0.6959], ["La", 0.7707, 0.468, 0.9069], ["O", 0.1286, 0.6837, 0.7969], ["O", 0.508, 0.3096, 0.8738], ["O", 0.2154, 0.143, 0.9577], ["O", 0.8652, 0.3056, 0.6558], ["O", 0.0173, 0.4551, 0.6278], ["O", 0.6306, 0.1658, 0.9734], ["O", 0.0014, 0.9183, 0.7395], ["O", 0.7211, 0.1482, 0.6969], ["Ti", 0.0441, 0.693, 0.5591], ["O", 0.4557, 0.7294, 0.8016], ["La", 0.612, 0.162, 0.9005], ["O", 0.6923, 0.5115, 0.7308], ["O", 0.4508, 0.772, 0.5609], ["La", 0.0676, 0.5368, 0.9424], ["O", 0.7856, 0.2735, 0.8967], ["O", 0.6989, 0.0015, 0.76], ["La", 0.7776, 0.9039, 0.8648], ["O", 0.4628, 0.0673, 0.6779], ["La", 0.2912, 0.7317, 0.9085], ["O", 0.46, 0.959, 0.4812], ["La", 0.8319, 0.8174, 0.764], ["O", 0.8094, 0.7131, 0.8948], ["O", 0.1605, 0.3677, 0.9245], ["O", 0.3988, 0.1041, 0.8133], ["O", 0.9782, 0.0437, 0.6588], ["O", 0.1635, 0.3818, 0.5379], ["O", 0.3, 0.9478, 0.7679], ["O", 0.7375, 0.7103, 0.4813], ["O", 0.2379, 0.2054, 0.8797], ["O", 0.316, 0.2659, 0.764], ["La", 0.6258, 0.9551, 0.6918], ["La", 0.1296, 0.1071, 0.6179], ["O", 0.636, 0.0289, 0.853], ["O", 0.4915, 0.8227, 0.8825], ["O", 0.3127, 0.5975, 0.6388], ["La", 0.5814, 0.643, 0.8457], ["O", 0.7034, 0.732, 0.7108], ["O", 0.8125, 0.0544, 0.923], ["O", 0.0433, 0.8108, 0.5238], ["O", 0.8775, 0.2005, 0.7624], ["La", 0.9694, 0.6329, 0.8449], ["Ti", 0.2834, 0.1052, 0.7732], ["La", 0.5127, 0.7688, 0.4986], ["O", 0.923, 0.695, 0.7028], ["O", 0.0896, 0.2591, 0.6803], ["O", 0.2781, 0.2501, 0.616], ["O", 0.4231, 0.3446, 0.9707], ["La", 0.2952, 0.2894, 0.6965], ["La", 0.2101, 0.4475, 0.6018], ["O", 0.8143, 0.0637, 0.5379], ["Ti", 0.7989, 0.7405, 0.9473], ["La", 0.6664, 0.3514, 0.6844], ["La", 0.3332, 0.9288, 0.6965], ["La", 0.0111, 0.843, 0.6663], ["La", 0.8096, 0.1119, 0.6207], ["O", 0.1702, 0.4729, 0.6937], ["O", 0.1412, 0.1101, 0.794], ["O", 0.9684, 0.1948, 0.5818], ["La", 0.5351, 0.655, 0.7418], ["O", 0.9283, 0.5927, 0.5491], ["O", 0.5039, 0.8585, 0.7335], ["O", 0.7418, 0.5079, 0.8428], ["O", 0.5078, 0.5096, 0.7972], ["O", 0.2852, 0.4062, 0.8333], ["O", 0.5039, 0.5503, 0.4838], ["La", 0.8545, 0.8829, 0.5126], ["O", 0.0295, 0.7606, 0.6051], ["O", 0.6067, 0.0426, 0.5973], ["O", 0.4586, 0.7753, 0.9641], ["O", 0.989, 0.2164, 0.9546], ["O", 0.125, 0.6438, 0.8886], ["O", 0.9527, 0.6994, 0.9605], ["La", 0.8096, 0.4293, 0.7835], ["La", 0.4733, 0.3152, 0.8051], ["La", 0.3521, 0.4087, 0.9005], ["O", 0.4845, 0.0215, 0.928], ["O", 0.8733, 0.6264, 0.7781], ["O", 0.2119, 0.049, 0.5558], ["La", 0.9379, 0.204, 0.5168], ["O", 0.2337, 0.1053, 0.7172], ["O", 0.6567, 0.8766, 0.5337], ["La", 0.2889, 0.2331, 0.536], ["O", 0.763, 0.9187, 0.642], ["O", 0.685, 0.8656, 0.936], ["O", 0.6507, 0.2737, 0.7659], ["O", 0.682, 0.8003, 0.8152], ["La", 0.197, 0.9534, 0.4998], ["O", 0.2951, 0.7572, 0.4857], ["O", 0.0129, 0.441, 0.8007], ["O", 0.9462, 0.4872, 0.8934], ["O", 0.351, 0.5901, 0.7323], ["O", 0.7214, 0.6131, 0.9626], ["O", 0.2483, 0.8756, 0.8551], ["O", 0.9383, 0.4086, 0.4686], ["O", 0.7406, 0.2897, 0.4996], ["Ti", 0.7904, 0.6044, 0.7], ["Ti", 0.9903, 0.3777, 0.6731], ["La", 0.3241, 0.0288, 0.883], ["O", 0.1998, 0.9273, 0.6425], ["La", 0.6113, 0.8441, 0.6002], ["O", 0.8808, 0.4088, 0.9789], ["La", 0.5511, 0.3999, 0.534], ["O", 0.8553, 0.8965, 0.4444], ["O", 0.3594, 0.3811, 0.4614], ["O", 0.7043, 0.5008, 0.5522], ["La", 0.615, 0.0751, 0.5252], ["Ti", 0.8963, 0.1805, 0.9129], ["O", 0.2717, 0.5592, 0.9505], ["O", 0.1317, 0.5795, 0.455], ["Ti", 0.7362, 0.1516, 0.7507], ["O", 0.4847, 0.2132, 0.5473], ["La", 0.2703, 0.537, 0.5066], ["La", 0.0462, 0.5866, 0.7434], ["Ti", 0.5299, 0.8757, 0.9292], ["La", 0.1233, 0.2977, 0.8263], ["Ti", 0.2599, 0.5997, 0.6889], ["La", 0.8278, 0.442, 0.6006], ["O", 0.0172, 0.1768, 0.88], ["O", 0.934, 0.843, 0.8253], ["O", 0.6693, 0.2927, 0.6148], ["O", 0.4554, 0.8349, 0.6443], ["La", 0.49, 0.189, 0.6215], ["O", 0.841, 0.8611, 0.9872], ["La", 0.8105, 0.5341, 0.4978], ["Ti", 0.137, 0.2186, 0.9219], ["O", 0.478, 0.327, 0.6749]]}, "definitions": "The barrier for holes is the channel's valence edge less the insulator's, and that for electrons is the insulator's conduction edge less the channel's. By our own rule, the glass's valence edge passes over one filled level for every 20 anions, which in oxides usually puts it 0.2 to 0.7 eV under the highest, and with nitrogen can put it further. Its conduction edge passes over up to as many empty levels that are spread over fewer than ten atoms.", "run_times": ["r²SCAN and HSE06 on the channel's crystal in our DFT code (8 atoms): 279 s on 16 vCPUs (AMD EPYC).", "melt, quench and vibrations of the glass with PET-MAD, 6 runs (91 atoms): 893 to 1,368 s each on 4 vCPUs (AMD EPYC, Intel Xeon).", "r²SCAN relaxation of the glass in our DFT code, 6 runs (91 atoms): 183 to 804 s each on 16 vCPUs (AMD EPYC, Intel Xeon).", "levels of the glass in our DFT code, once with HSE06 and twice with dielectric-dependent PBE0, 6 runs (91 atoms): 216 to 385 s each on 16 vCPUs (AMD EPYC).", "melt and quench of the insulator on the channel with PET-MAD, 10 runs (230 atoms): 538 to 1,530 s each on 16 vCPUs (AMD EPYC, Intel Xeon).", "r²SCAN relaxation of the stack in our DFT code, 10 runs (230 atoms): 314 to 923 s each on 16 vCPUs (AMD EPYC)."]}